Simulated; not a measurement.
{"formula": "Ta3Se4S2", "space_group": "P3m1", "property": "magnetic moments under pressure", "method": {"name": "r²SCAN+rVV10, from cells of slightly less and more volume with the shape and atoms relaxed, at 0 K", "program": "dft", "known_error": "In our tests of r²SCAN on three strongly magnetic metals, the net moment's fall with pressure was within 12% of the measured one in two of them, but three times too small in YFe₂, and in 29 crystals whose d ln m/d ln V was 1 or more, another meta-GGA found no magnetic order in half, and typically differed by a factor of two in the rest."}, "notes": ["Its molecules, chains or layers are only weakly bound to one another, so the modulus, and any slope per GPa, is rough.", "The values leave out spin–orbit coupling.", "The remaining notes are on the crystal's structure and ground state.", "The magnetic orders were compared without spin–orbit coupling, which is strong on Ta, and can change which is lowest.", "r²SCAN+rVV10 can give a metal moments that are too large, or that the real one lacks, and can choose the wrong order."], "caution": "Some of these results are doubtful; see the notes after them.", "structure": {"cell": {"a": 3.409, "c": 19.702}, "sites": [["Ta", "1a", 0, 0, 0], ["Ta", "1a", 0, 0, 0.3467], ["Ta", "1b", "1/3", "2/3", 0.6676], ["Se", "1a", 0, 0, 0.5823], ["Se", "1a", 0, 0, 0.753], ["Se", "1b", "1/3", "2/3", 0.0853], ["Se", "1b", "1/3", "2/3", 0.9146], ["S", "1b", "1/3", "2/3", 0.269], ["S", "1b", "1/3", "2/3", 0.4245]], "relaxed_in": "r²SCAN+rVV10", "starting_structure": "a calculated one from the Alexandria database"}, "values": {"log_moment_slope_with_log_volume": 0.73, "hydrostatic_bulk_modulus_GPa": 34.2}, "ground_state": {"method": "r²SCAN+rVV10", "program": "dft", "energy_above_hull_meV_per_atom": 21, "magnetic_order": "ferromagnetic", "kind_of_order_is_decided_in_this_method": false}, "notes_on_the_results": {"notes": ["With 2% less and more volume (steps of 0.02 in ln V), and the shape and atoms relaxed, in the same magnetic order, the pressure changes by +0.78 and −0.59 GPa, which is a bulk modulus of 34.2 GPa. Each 1% of volume changes a by 0.13% and c by 0.74%.", "The integral of the spin density's size, which is 0.27 μB per atom, changes by −1.58% when squeezed and by +1.35% when stretched, so d ln m/d ln V is 0.73. The net moment changes by −0.031 and +0.026 μB per formula unit.", "Its elastic constants didn't settle whether the structure is mechanically stable, and these results are for it with its symmetry kept.", "The remaining notes are on the crystal's structure and ground state.", "The magnetic order is undecided, since the lowest states are too close to rank with confidence."]}, "run_times": {"this_property": ["r²SCAN+rVV10 relaxation in a fixed cell, 7 runs (9 atoms, 450 k-points, spin-polarised): from 22 s (1 step) to 54 s (5 steps) on 16 vCPUs (AMD EPYC), summing to 4.4 min."]}}